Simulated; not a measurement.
{"formula": "ScAgAl", "space_group": "P6_3/mmc", "property": "optical response and colour of a metal", "method": {"name": "r²SCAN", "program": "dft", "known_error": "In our tests on 21 metals, its reflectance near 633 nm missed the measured one by 4 percentage points in the median, but by 19 to 28 in copper, TiN and AuAl₂, and in an earlier test by 38 in VN."}, "notes": ["The spectrum is that of independent particles, without local fields or spin–orbit coupling. The free electrons' damping isn't calculated, but taken as 0.1 eV. The transitions between bands are smeared by 0.1 eV, and their lifetimes, which would smooth peaks and dips, are left out.", "A reflectance is a flat surface's at normal incidence, and the colour is that of its mirror reflection in daylight. They and ε are means over polarisations. The film is free-standing and has that mean ε, and the sunlight is AM1.5G. The sphere is far smaller than the wavelength, and a value for a range is a mean over photon energy.", "r²SCAN puts the filled d bands of Ag too high, so any transitions from them begin too low, in a true metal by some tenths of an eV.", "The lowest plasmon is taken as the first energy at which ε₁ rises through zero with an ε₂ under 2, or under 5 if that zero is sharp. The strongest peak of energy loss can lie far higher."], "caution": "The crystal's structure or ground state is in some doubt; see the notes after the results.", "structure": {"cell": {"a": 4.509, "c": 6.373}, "sites": [["Sc", "2a", 0, 0, 0], ["Ag", "2c", "1/3", "2/3", 0.25], ["Al", "2d", "1/3", "2/3", 0.75]], "relaxed_in": "r²SCAN", "starting_structure": "a calculated one from the Alexandria database"}, "values": {"unscreened_plasma_energy_of_free_electrons_eV": 5.08, "least_unscreened_plasma_energy_over_polarisations_eV": 4.07, "polarisation_of_plasmon_and_onset": "along c", "lowest_plasmon_eV": 6.56, "interband_onset_eV": null, "reflectance_percent": {"450 nm": 39, "550 nm": 47, "633 nm": 58, "650 nm": 60}, "permittivity_at_633_nm": {"ε1": -6.2, "ε2": 11}, "interband_ε2": {"0.5 eV": 10, "0.75 eV": 4.6, "1 eV": 29, "1.25 eV": 26, "1.5 eV": 25, "2 eV": 10, "3 eV": 9.3, "5 eV": 9.5}, "plasmonic_quality_−ε1/ε2_at_633_nm": 0.57, "colour_CIELAB": {"L*": 75, "a*": 6, "b*": 9, "C*": 11}, "sunlight_absorbed_by_an_opaque_piece_percent": 43, "daylight_through_a_10_nm_film_percent": 42, "width_of_hyperbolic_range_eV": 0.09, "absorption_of_a_small_sphere_in_water_um2_per_um3": {"400 to 700 nm": 24, "700 to 1350 nm": 5.5}, "mean_interband_ε2_from_800_to_2500_nm": 19}, "ground_state": {"method": "r²SCAN", "program": "dft", "energy_above_hull_meV_per_atom": 38, "magnetic_order": "none"}, "notes_on_the_results": {"notes": ["The free electrons' plasma energy is 5.08 eV (4.1 across c and 6.7 along c). The plasmon is given for light polarised along c, where the crystal conducts best. That polarisation's ε₁ first rises through zero at 3.32 eV, but with an ε₂ of 5.4 that is too damped to count as a plasmon. The lowest zero that is sharp, or has little loss, is the plasmon at 6.56 eV. By axis, the lowest plasmons are: none under 8 eV (a zero at 0.74 eV is too damped) across c and 6.56 eV (a zero at 3.32 eV is too damped) along c.", "Up to 8 eV, the mean ε₂ of the transitions between bands has local peaks of 30 at 1.1 eV and 13 at 4.5 eV. For light polarised along c, the ε₂ of the transitions between bands is already over 1 at 0.3 eV, the lowest energy that is looked at, so no onset is given. A clear window, in which it stays under 1 just above the plasmon, is looked for only where the plasmon lies under 5 eV.", "At 633 nm, by axis, ε is −4.3 + 11i across c and −10 + 11i along c. Depending on the polarisation, it reflects 54% across c and 67% along c, a contrast of 14 points by the unrounded values.", "Between 0.5 and 5 eV, a small sphere of it in water absorbs with its most prominent peak at 3.32 eV, where its cross-section for each volume is 33 μm² per μm³ and ε is 0.00 + 5.4i for the polarisation that absorbs most. By 5 eV that cross-section has risen further, to 55. The sphere's plasmon needs ε₁ near −3.5 and a small ε₂.", "From 0.80 eV to 0.89 eV the crystal is hyperbolic: ε₁ is negative for one polarisation and positive for another, and in both larger in size than ε₂. The loss matters least at 0.84 eV, where ε is 18 + 14i across c and −46 + 12i along c. Its lower end is set by the positive ε₁, and just beyond it ε is 9.4 + 9.8i across c. Its upper end is set by the positive ε₁, and just beyond it ε is 24 + 25i across c.", "The remaining notes are on the crystal's structure and ground state.", "Another structure of this formula, one from Alexandria in space group P-6m2, lies 15 meV per atom below the crystal."]}, "run_times": {"this_property": ["r²SCAN single point with independent-particle optics (6 atoms, 700 k-points, 79 bands, k·p interpolation between the k-points): 52 s on 4 vCPUs (Intel Xeon)."]}}